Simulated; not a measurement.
{"formula": "HfSe3", "space_group": "P2_1/m", "property": "surface energy and band edges", "of": {"face": "(1 0 -1)", "termination": "Se, with 2 Se at 0.35 Å beneath it as cut"}, "method": {"name": "r²SCAN+rVV10 on a slab, with HSE06 for the band edges that are marked so", "program": "dft", "known_error": "In our tests on ten faces, ionisation energies were on average 0.4 eV off in HSE06 and 0.8 in r²SCAN, and up to 1.1 and 1.7 too low (MgO), and seven faces' affinities 0.3 and 0.4 eV off on average, and up to 0.9 and 1.2; the surface energy is untested."}, "notes": ["Layers, chains or molecules can stay where the learned potential left them, with forces under the limit, so the outer atoms' moves are unsure.", "The cut breaks 5.2 Hf–Se (2.87 Å) bonds per nm², for the two new faces together.", "The slab is bare and stoichiometric. A learned potential (PET-OMat) chose its cut and starting positions, from which r²SCAN+rVV10 relaxed it, with its middle held. A reconstruction may have been missed.", "The remaining notes are on the crystal's structure and ground state.", "With spin–orbit coupling a gap in r²SCAN+rVV10 is usually too narrow, so it needn't be nearer the real one than the gap without."], "caution": "The crystal's structure or ground state is in some doubt; see the notes after the results.", "values": {"surface_energy_J_per_m2": 0.34, "ionisation_energy_eV": 5.33, "electron_affinity_eV": 4.81, "ionisation_energy_hse06_eV": 5.52, "electron_affinity_hse06_eV": 4.58, "gap_at_face_eV": 0.52, "tensile_surface_stress_averaged_over_directions_N_per_m": 0.2, "outer_atoms_move_out_from_slab_middle_A": {"Se": 0.03}}, "structure": {"cell": {"a": 5.404, "b": 3.726, "c": 9.463, "beta": 97.66}, "sites": [["Hf", "2e", 0.2139, 0.25, 0.3435], ["Se", "2e", 0.047, 0.25, 0.8259], ["Se", "2e", 0.6118, 0.25, 0.8307], ["Se", "2e", 0.7372, 0.25, 0.4469]], "relaxed_in": "r²SCAN+rVV10", "starting_structure": "a calculated one from the Materials Project", "slab": {"atoms": 40, "thickness_A": 24.7, "surface_cell": {"a": 3.73, "b": 10.25, "gamma": 90.0}}}, "ground_state": {"method": "r²SCAN+rVV10", "program": "dft", "energy_above_hull_meV_per_atom": 0, "magnetic_order": "none"}, "notes_on_the_results": {"notes": ["The values leave out spin–orbit coupling, which takes the crystal's gap from 0.52 to 0.41 eV, and can move both band edges.", "Another cut of this face gives 0.4 J/m².", "The remaining notes are on the crystal's structure and ground state.", "At its size, the gap in r²SCAN+rVV10 is typically 20 to 40% too narrow, by our tests, and can be under half the real one."]}, "run_times": {"this_property": ["The learned potential PET-OMat, first guess at the structure, which DFT may not use (8 atoms): 9 s on 4 vCPUs (Intel Xeon).", "The learned potential PET-OMat, screening and relaxations of candidate slabs, 3 runs (at most 128 atoms): from 32 s (1 face) to 2.7 min (14 faces) on 16 vCPUs (AMD EPYC), summing to 3.8 min.", "r²SCAN+rVV10 relaxation in a fixed cell, 8 runs (cell with vacuum): from 36 s (16 atoms, 30 k-points, 3 steps) to 9.7 min (40 atoms, 18 k-points, 6 steps) on 16 vCPUs, summing to 33 min.", "r²SCAN+rVV10 single point, 8 runs (cell with vacuum): from 19 s (16 atoms, 48 k-points) to 70 s (40 atoms, 24 k-points) on 16 vCPUs (AMD EPYC), summing to 5.8 min.", "r²SCAN+rVV10 single point, 7 runs: from 13 s (8 atoms, 168 k-points) to 2.5 min (24 atoms, 10 k-points, cell with vacuum) on 4 vCPUs, summing to 6.8 min.", "r²SCAN+rVV10 single point with band energies, 4 runs (cell with vacuum): from 66 s (24 atoms, 48 k-points, bands at 33 k-points) to 2.0 min (40 atoms, 24 k-points, bands at 21 k-points) on 16 vCPUs (AMD EPYC), summing to 6.1 min.", "r²SCAN+rVV10 single point with band energies, 2 runs (8 atoms, bands at 1 k-point): 9 s (80 k-points) and 11 s (120 k-points) on 4 vCPUs (AMD EPYC).", "HSE06 single point with band energies (8 atoms, 80 k-points, bands at 4 k-points): 1.9 min on 16 vCPUs (Intel Xeon).", "HSE06 single point, 4 runs (cell with vacuum): from 2.1 min (16 atoms, 15 k-points) to 29 min (24 atoms, 10 k-points) on 16 vCPUs, summing to 62 min.", "Together these used 31 vCPU-hours.", "These runs were for 4 cuts of its faces together."]}}